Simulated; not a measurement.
{"formula": "V2Rh3Zn", "space_group": "P4/mmm", "property": "plasma frequency and Fermi velocity", "method": {"name": "r²SCAN", "program": "The DFT code and BoltzTraP2 26.3.1", "known_error": "In our tests on 28 metals, its plasma frequencies missed the measured ones by 13% in the median and were mostly too high, most of all in the magnets Fe and FeSn, at 1.7 and 2.6 times the measured."}, "notes": ["BoltzTraP2 interpolated the bands from 2100 irreducible k-points. The sums over the Fermi surface are at 300 K, without spin–orbit coupling. The plasma frequency is Drude's, unscreened. All electrons are taken to have one mean free path λ, which isn't calculated. Correlations that make electrons heavier are left out.", "These are the figures of the magnetic order that is given, and can change much with that order.", "The remaining notes are on the crystal's structure and ground state.", "r²SCAN can give a metal moments that are too large, or that the real one lacks, and can choose the wrong order."], "structure": {"cell": {"a": 2.811, "c": 10.254}, "sites": [["V", "2g", 0, 0, 0.1731], ["Rh", "1c", 0.5, 0.5, 0], ["Rh", "2h", 0.5, 0.5, 0.3309], ["Zn", "1b", 0, 0, 0.5]], "relaxed_in": "r²SCAN", "starting_structure": "a calculated one from the Alexandria database"}, "values": {"plasma_frequency_eV": 4.72, "rms_fermi_velocity_1e5_m_per_s": 4.34, "resistivity_times_mean_free_path_1e-16_ohm_m2": 10.4, "lowest_plasma_frequency_eV": 3.54, "highest_plasma_frequency_eV": 5.21, "resistivity_times_mean_free_path_along_best_axis_1e-16_ohm_m2": 8.49, "resistivity_times_mean_free_path_along_worst_axis_1e-16_ohm_m2": 18.4}, "ground_state": {"method": "r²SCAN", "program": "dft", "energy_above_hull_meV_per_atom": 26, "magnetic_order": "antiferromagnetic"}, "notes_on_the_results": {"notes": ["The plasma frequency is 5.21 eV in the ab plane and 3.54 along c, with a root mean square of 4.72. On their own k-mesh, these sums have 0.61 states per eV and atom at the Fermi level.", "The resistivity times λ is 8.49 × 10⁻¹⁶ Ω m² in the ab plane and 18.4 along c, with a harmonic mean of 10.4."]}, "run_times": {"this_property": ["r²SCAN single point with band energies, 14 runs (12 atoms, 648 k-points, spin-polarised): from 18 s (bands at 77 k-points) to 46 s (bands at 320 k-points) on 16 vCPUs (AMD EPYC), summing to 8.7 min.", "BoltzTraP2, band interpolation and Boltzmann transport, 5 runs (12 atoms, 34 bands): from 7 s (155 irreducible k-points) to 46 s (2,100 irreducible k-points) on 4 vCPUs (AMD EPYC), summing to 91 s.", "Together these used 2.4 vCPU-hours."]}}